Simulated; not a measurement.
{"series": "Core levels after adsorption of HF on amorphous HfO₂", "what_changes": "how the surface is ended", "about": "These values are gathered from the members' own records, and the series may have further members that aren't given here. A pair of members is compared in the methods that have both. The methods disagree on it if two put it in opposite orders, each by more than any stated margin, and it's otherwise too close to tell if one is within that margin. Signs are counted likewise. A percentage is null where the mean size is within the margin. Agreement between methods doesn't show that they're right.", "quantities": [{"quantity": "F 1s binding energy from the clean face's vacuum level, in eV", "methods_and_checks": ["Plane-wave PAW DFT in VASP 6.6.1, as the difference of total energies with and without a core hole, corrected on a surface for the hole's periodic images. Each functional takes the same structure, which r²SCAN+rVV10 in our DFT code relaxed, mostly from a learned potential's proposal. Each element's binding energies are tied to one measured line, so the functionals' agreement on their size shows little, and it's their changes between members that test them. The runs have a frozen core, and on our test molecules r²SCAN's 2p shifts of Al, Si, P and S were on average 6 to 7% larger than all-electron PySCF's, by up to 0.6 eV, and some metals' were off by as large a share or more. A small shift whose initial- and final-state parts nearly cancel can be off by a larger one. A member with unlike atoms of an element gives the sort that its note names. Unless the quantity names an element, that atom can be of another element from one member to the next, as the one that binds comes first. Outside metals each face has its own zero, its vacuum level, so a change of binding energy between faces includes that of their potentials, and spectra wouldn't show it as it stands. Members can differ in their site and coverage, and their own records have the known errors."], "members": [{"member": "amorphous HfO₂ with 6.7 F per nm²", "note": "1s of F in HF, bonded to H, and to Hf of the surface; its sort is unchecked against measurements", "r²SCAN": 692.91, "HSE06": 692.89, "PBEsol": 692.78}, {"member": "amorphous HfO₂ with 6.7 OH per nm²", "note": "1s of F in HF, bonded to H; its own record has a doubt; its sort is unchecked against measurements", "r²SCAN": 689.26, "HSE06": 689.19, "PBEsol": 689.28}], "agreement": {"margin": 0.1, "all methods": {"on_each_member's_sign": {"agree": 2, "disagree": 0}, "on_each_pair's_order": {"agree": 1, "disagree": 0}}, "HSE06 against r²SCAN": {"on_each_member's_sign": {"agree": 2, "disagree": 0}, "on_each_pair's_order": {"agree": 1, "disagree": 0}, "mean_difference": -0.045, "mean_absolute_difference_as_percent_of_the_mean_size": 0.0, "mean_absolute_difference_in_changes_between_members_as_percent_of_their_mean_size": 1.4}, "PBEsol against r²SCAN": {"on_each_member's_sign": {"agree": 2, "disagree": 0}, "on_each_pair's_order": {"agree": 1, "disagree": 0}, "mean_difference": -0.055, "mean_absolute_difference_as_percent_of_the_mean_size": 0.0, "mean_absolute_difference_in_changes_between_members_as_percent_of_their_mean_size": 4.1}}}, {"quantity": "shift from free HF's F bonded to H, in eV", "methods_and_checks": ["Plane-wave PAW DFT in VASP 6.6.1, as the difference of total energies with and without a core hole, corrected on a surface for the hole's periodic images. Each functional takes the same structure, which r²SCAN+rVV10 in our DFT code relaxed, mostly from a learned potential's proposal. Each element's binding energies are tied to one measured line, so the functionals' agreement on their size shows little, and it's their changes between members that test them. The runs have a frozen core, and on our test molecules r²SCAN's 2p shifts of Al, Si, P and S were on average 6 to 7% larger than all-electron PySCF's, by up to 0.6 eV, and some metals' were off by as large a share or more. A small shift whose initial- and final-state parts nearly cancel can be off by a larger one. A member with unlike atoms of an element gives the sort that its note names. Unless the quantity names an element, that atom can be of another element from one member to the next, as the one that binds comes first. Outside metals each face has its own zero, its vacuum level, so a change of binding energy between faces includes that of their potentials, and spectra wouldn't show it as it stands. Members can differ in their site and coverage, and their own records have the known errors."], "members": [{"member": "amorphous HfO₂ with 6.7 F per nm²", "note": "1s of F in HF, bonded to H, and to Hf of the surface; counted from free HF's F bonded to H; its sort is unchecked against measurements", "r²SCAN": -1.4, "HSE06": -1.42, "PBEsol": -1.53}, {"member": "amorphous HfO₂ with 6.7 OH per nm²", "note": "1s of F in HF, bonded to H; counted from free HF's F bonded to H; its own record has a doubt; its sort is unchecked against measurements", "r²SCAN": -5.05, "HSE06": -5.12, "PBEsol": -5.03}], "agreement": {"margin": 0.1, "all methods": {"on_each_member's_sign": {"agree": 2, "disagree": 0}, "on_each_pair's_order": {"agree": 1, "disagree": 0}}, "HSE06 against r²SCAN": {"on_each_member's_sign": {"agree": 2, "disagree": 0}, "on_each_pair's_order": {"agree": 1, "disagree": 0}, "mean_difference": -0.045, "mean_absolute_difference_as_percent_of_the_mean_size": 1.4, "mean_absolute_difference_in_changes_between_members_as_percent_of_their_mean_size": 1.4}, "PBEsol against r²SCAN": {"on_each_member's_sign": {"agree": 2, "disagree": 0}, "on_each_pair's_order": {"agree": 1, "disagree": 0}, "mean_difference": -0.055, "mean_absolute_difference_as_percent_of_the_mean_size": 2.3, "mean_absolute_difference_in_changes_between_members_as_percent_of_their_mean_size": 4.1}}}, {"quantity": "shift from the substrate's own line, of a surface atom that the species has changed, in eV", "methods_and_checks": ["Plane-wave PAW DFT in VASP 6.6.1, as the difference of total energies with and without a core hole, corrected on a surface for the hole's periodic images. Each functional takes the same structure, which r²SCAN+rVV10 in our DFT code relaxed, mostly from a learned potential's proposal. Each element's binding energies are tied to one measured line, so the functionals' agreement on their size shows little, and it's their changes between members that test them. The runs have a frozen core, and on our test molecules r²SCAN's 2p shifts of Al, Si, P and S were on average 6 to 7% larger than all-electron PySCF's, by up to 0.6 eV, and some metals' were off by as large a share or more. A small shift whose initial- and final-state parts nearly cancel can be off by a larger one. A member with unlike atoms of an element gives the sort that its note names. Unless the quantity names an element, that atom can be of another element from one member to the next, as the one that binds comes first. Outside metals each face has its own zero, its vacuum level, so a change of binding energy between faces includes that of their potentials, and spectra wouldn't show it as it stands. Members can differ in their site and coverage, and their own records have the known errors."], "members": [{"member": "amorphous HfO₂ with 6.7 F per nm²", "note": "4f7/2 of surface Hf bonded to 3 O and 3 F, and to F of the species; its sort is unchecked against measurements", "r²SCAN": 0.82, "HSE06": 0.85, "PBEsol": 0.76}, {"member": "amorphous HfO₂ with 6.7 OH per nm²", "note": "1s of surface O bonded to 2 H and Hf; its own record has a doubt; its sort is unchecked against measurements", "r²SCAN": 1.69, "HSE06": 1.66, "PBEsol": 1.52}], "agreement": {"margin": 0.1, "all methods": {"on_each_member's_sign": {"agree": 2, "disagree": 0}, "on_each_pair's_order": {"agree": 1, "disagree": 0}}, "HSE06 against r²SCAN": {"on_each_member's_sign": {"agree": 2, "disagree": 0}, "on_each_pair's_order": {"agree": 1, "disagree": 0}, "mean_difference": 0.0, "mean_absolute_difference_as_percent_of_the_mean_size": 2.4, "mean_absolute_difference_in_changes_between_members_as_percent_of_their_mean_size": 6.9}, "PBEsol against r²SCAN": {"on_each_member's_sign": {"agree": 2, "disagree": 0}, "on_each_pair's_order": {"agree": 1, "disagree": 0}, "mean_difference": -0.115, "mean_absolute_difference_as_percent_of_the_mean_size": 9.2, "mean_absolute_difference_in_changes_between_members_as_percent_of_their_mean_size": 12.6}}}]}